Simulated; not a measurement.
{"formula": "Y2Ga6Al", "space_group": "P-3m1", "property": "Bader charges", "method": {"name": "r²SCAN, with Bader's analysis of the density", "program": "our DFT code", "known_error": "In our tests on over 100 crystals, our DFT code's and VASP's mean charges of an element differed by 0.01 e in the median, and by about 0.3 e at most, in perchlorates, where our DFT code's match a calculation with all the electrons."}, "notes": ["A Bader charge is not an oxidation state: in a salt it's usually smaller, and in an alloy it also counts how the atoms share the space.", "Our own script averages the atoms' charges, and gives any maximum of the density on a bond between two like atoms of a non-metal or metalloid to those atoms.", "Electrons between the atoms, as in an electride, count as an atom's unless the density has a maximum there."], "values": {"mean_charges_e": {"Y": 1.58, "Ga": -0.72, "Al": 1.19}, "mean_basin_volumes_Å3": {"Y": 16.5, "Ga": 20.9, "Al": 11.1}}, "structure": {"cell": {"a": 5.903, "c": 5.613}, "sites": [["Y", "2d", "1/3", "2/3", 0.1447], ["Ga", "6i", 0.1805, 0.8195, 0.6659], ["Al", "1a", 0, 0, 0]], "relaxed_in": "r²SCAN", "starting_structure": "a calculated one from the Alexandria database"}, "ground_state": {"method": "r²SCAN", "program": "our DFT code", "energy_above_hull_meV_per_atom": 12, "magnetic_order": "none"}, "run_times": {"this_property": ["Our DFT code, r²SCAN single point with Bader charges (9 atoms, 675 k-points): 20 s on 4 vCPUs (AMD EPYC)."]}}